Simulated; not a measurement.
{"formula": "LiTlHPO3", "space_group": "C2", "property": "Raman spectrum", "method": {"name": "harmonic modes at Γ, from force constants by displacements in r²SCAN+rVV10, and Born charges and Raman tensors by perturbation theory in r²SCAN, with Placzek's formula for a powder's areas at 532 nm and 300 K, off resonance", "program": "The DFT code, with our own scripts for the modes, their symmetries and their areas", "known_error": "In our tests on 40 insulators, half of 110 measured Raman lines were met within 1.4%, and nine in ten within 7%; the line of largest area was the one that is measured strongest in 8 of 10 crystals (whose spectra we took from memory), and no efficiency was set against a measured one."}, "notes": ["Strongest means of largest area. Widths aren't calculated, and a narrow line may stand taller.", "Only a few kinds of bond are examined in naming a mode's motion, so it may also stretch others.", "Polar modes are given at their transverse frequencies, with only the Raman area that is scattered within about 15 cm⁻¹ of those. Their longitudinal and oblique waves scatter at other frequencies, and are left out of the lines, the total and the shares.", "The vibrations are calculated without spin–orbit coupling, which can shift them with such heavy atoms.", "Stability away from Γ wasn't calculated.", "The remaining notes are on the crystal's structure and ground state.", "The gap in r²SCAN+rVV10 is typically 20 to 30% too narrow, by our tests.", "With spin–orbit coupling a gap in r²SCAN+rVV10 is usually too narrow, so it needn't be nearer the real one than the gap without."], "caution": "Some of these results are doubtful; see the notes after them.", "structure": {"cell": {"a": 14.194, "b": 5.006, "c": 5.317, "beta": 90.73}, "sites": [["Li", "4c", 0.2483, 0, 0.1843], ["Tl", "4c", 0.0891, 0.0319, 0.7497], ["H", "4c", 0.0568, 0.6013, 0.2177], ["P", "4c", 0.1429, 0.4919, 0.3083], ["O", "4c", 0.1362, 0.1904, 0.268], ["O", "4c", 0.1494, 0.5633, 0.5871], ["O", "4c", 0.2202, 0.6218, 0.1512]], "relaxed_in": "r²SCAN+rVV10", "starting_structure": "a measured one from the Crystallography Open Database"}, "values": {"lines_allowed_by_symmetry": 39, "strongest_line_cm-1": 55, "strongest_line_percent_of_area": 18, "strongest_line_efficiency_1e-9_per_cm_per_sr": 150, "total_efficiency_1e-9_per_cm_per_sr": 850, "lines": [{"frequency_cm-1": 43, "symmetry": "B", "area_percent_of_strongest": null, "kinetic_energy_and_motion": "Tl 98%"}, {"frequency_cm-1": 51, "symmetry": "A", "area_percent_of_strongest": 30, "kinetic_energy_and_motion": "Tl 97%"}, {"frequency_cm-1": 55, "symmetry": "A", "area_percent_of_strongest": 100, "kinetic_energy_and_motion": "Tl 92%"}, {"frequency_cm-1": 75, "symmetry": "B", "area_percent_of_strongest": 9, "kinetic_energy_and_motion": "O 43%, Tl 30%, P 24%; shifts HPO₃ groups"}, {"frequency_cm-1": 89, "symmetry": "B", "area_percent_of_strongest": 7, "kinetic_energy_and_motion": "O 42%, Tl 29%, P 24%; shifts HPO₃ groups"}, {"frequency_cm-1": 90, "symmetry": "A", "area_percent_of_strongest": 16, "kinetic_energy_and_motion": "O 43%, Tl 30%, P 22%; shifts HPO₃ groups"}, {"frequency_cm-1": 103, "symmetry": "A", "area_percent_of_strongest": 31, "kinetic_energy_and_motion": "O 74%, P 19%; shifts HPO₃ groups"}, {"frequency_cm-1": 105, "symmetry": "B", "area_percent_of_strongest": 10, "kinetic_energy_and_motion": "O 90%; turns HPO₃ groups"}, {"frequency_cm-1": 138, "symmetry": "B", "area_percent_of_strongest": 10, "kinetic_energy_and_motion": "O 57%, P 35%; shifts HPO₃ groups"}, {"frequency_cm-1": 140, "symmetry": "A", "area_percent_of_strongest": 9, "kinetic_energy_and_motion": "O 76%; turns HPO₃ groups"}, {"frequency_cm-1": 150, "symmetry": "A", "area_percent_of_strongest": 9, "kinetic_energy_and_motion": "O 85%; turns HPO₃ groups"}, {"frequency_cm-1": 152, "symmetry": "A", "area_percent_of_strongest": 10, "kinetic_energy_and_motion": "O 54%, P 36%; shifts HPO₃ groups"}, {"frequency_cm-1": 203, "symmetry": "B", "area_percent_of_strongest": 1, "kinetic_energy_and_motion": "O 87%; turns HPO₃ groups"}, {"frequency_cm-1": 225, "symmetry": "A", "area_percent_of_strongest": 2, "kinetic_energy_and_motion": "O 82%; turns HPO₃ groups"}, {"frequency_cm-1": 264, "symmetry": "B", "area_percent_of_strongest": "<1", "kinetic_energy_and_motion": "O 98%; turns HPO₃ groups"}, {"frequency_cm-1": 402, "symmetry": "B", "area_percent_of_strongest": 2, "kinetic_energy_and_motion": "Li 57%, O 38%"}, {"frequency_cm-1": 405, "symmetry": "A", "area_percent_of_strongest": 1, "kinetic_energy_and_motion": "Li 56%, O 37%"}, {"frequency_cm-1": 420, "symmetry": "A", "area_percent_of_strongest": 2, "kinetic_energy_and_motion": "Li 58%, O 34%"}, {"frequency_cm-1": 453, "symmetry": "B", "area_percent_of_strongest": 4, "kinetic_energy_and_motion": "Li 52%, O 33%"}, {"frequency_cm-1": 483, "symmetry": "A", "area_percent_of_strongest": 3, "kinetic_energy_and_motion": "O 55%, Li 33%; bends HPO₃ groups"}, {"frequency_cm-1": 485, "symmetry": "B", "area_percent_of_strongest": 2, "kinetic_energy_and_motion": "Li 70%, O 19%"}, {"frequency_cm-1": 496, "symmetry": "A", "area_percent_of_strongest": 3, "kinetic_energy_and_motion": "Li 89%"}, {"frequency_cm-1": 503, "symmetry": "B", "area_percent_of_strongest": "<1", "kinetic_energy_and_motion": "O 64%, Li 31%; bends HPO₃ groups"}, {"frequency_cm-1": 518, "symmetry": "A", "area_percent_of_strongest": 2, "kinetic_energy_and_motion": "O 58%, Li 34%; bends HPO₃ groups"}, {"frequency_cm-1": 519, "symmetry": "B", "area_percent_of_strongest": 2, "kinetic_energy_and_motion": "Li 61%, O 25%"}, {"frequency_cm-1": 559, "symmetry": "B", "area_percent_of_strongest": "<1", "kinetic_energy_and_motion": "O 57%, P 35%; bends HPO₃ groups"}, {"frequency_cm-1": 574, "symmetry": "A", "area_percent_of_strongest": 3, "kinetic_energy_and_motion": "O 59%, P 39%; bends HPO₃ groups"}, {"frequency_cm-1": 975, "symmetry": "B", "area_percent_of_strongest": 13, "kinetic_energy_and_motion": "O 87%; stretches P–O symmetrically"}, {"frequency_cm-1": 979, "symmetry": "A", "area_percent_of_strongest": 62, "kinetic_energy_and_motion": "O 84%; stretches P–O symmetrically"}, {"frequency_cm-1": 1015, "symmetry": "A", "area_percent_of_strongest": 11, "kinetic_energy_and_motion": "H 90%; bends HPO₃ groups"}, {"frequency_cm-1": 1015, "symmetry": "B", "area_percent_of_strongest": 12, "kinetic_energy_and_motion": "H 91%; bends HPO₃ groups"}, {"frequency_cm-1": 1018, "symmetry": "B", "area_percent_of_strongest": 8, "kinetic_energy_and_motion": "H 91%; bends HPO₃ groups"}, {"frequency_cm-1": 1019, "symmetry": "A", "area_percent_of_strongest": 9, "kinetic_energy_and_motion": "H 89%; bends HPO₃ groups"}, {"frequency_cm-1": 1071, "symmetry": "A", "area_percent_of_strongest": 7, "kinetic_energy_and_motion": "O 58%, P 42%; stretches P–O antisymmetrically"}, {"frequency_cm-1": 1073, "symmetry": "B", "area_percent_of_strongest": 5, "kinetic_energy_and_motion": "O 57%, P 43%; stretches P–O antisymmetrically"}, {"frequency_cm-1": 1077, "symmetry": "A", "area_percent_of_strongest": 25, "kinetic_energy_and_motion": "O 57%, P 43%; stretches P–O antisymmetrically"}, {"frequency_cm-1": 1087, "symmetry": "B", "area_percent_of_strongest": 3, "kinetic_energy_and_motion": "O 56%, P 44%; stretches P–O antisymmetrically"}, {"frequency_cm-1": 2342, "symmetry": "B", "area_percent_of_strongest": 52, "kinetic_energy_and_motion": "H 97%; stretches P–H"}, {"frequency_cm-1": 2349, "symmetry": "A", "area_percent_of_strongest": 94, "kinetic_energy_and_motion": "H 97%; stretches P–H"}], "optical_modes_by_where_symmetry_allows_them": {"Raman and infrared": "20A + 19B"}, "mean_electronic_permittivity": 3.36}, "ground_state": {"method": "r²SCAN+rVV10", "program": "dft", "energy_above_hull_meV_per_atom": 1, "magnetic_order": "none"}, "notes_on_the_results": {"notes": ["Its lines under 50 cm⁻¹ aren't counted among the strongest, in the shares or in the efficiencies. They lie close to the laser's own line, and their areas go nearly as the inverse square of an unsure frequency. As calculated, and in percent of the strongest line above 50 cm⁻¹, the area is 14 at 43 cm⁻¹.", "The line at 2349 cm⁻¹ is 94% as strong as the strongest, so a small error could make them change places.", "In the vibration at 55 cm⁻¹, with the largest move of an atom taken as 0.1 Å, the first-order changes of length include +0.01 to +0.02 Å for Li–O (1.91 to 1.94 Å long).", "For the three strongest lines above 50 cm⁻¹, the sites with at least 15% of the kinetic energy are: Tl (92%) in the A line at 55 cm⁻¹; H (97%) in the A line at 2349 cm⁻¹; O3 (30%), O2 (27%) and O1 (27%) in the A line at 979 cm⁻¹. An element's sites are numbered in the structure's order."]}, "run_times": {"this_property": ["r²SCAN+rVV10 finite-difference Γ-point phonons with their ground state (14 atoms, 60 k-points): 93 s on 16 vCPUs (AMD EPYC).", "r²SCAN DFPT permittivity and Born charges with their ground state (14 atoms, 60 k-points, further k-points of its own for the field's response): 12 s on 16 vCPUs (AMD EPYC).", "r²SCAN DFPT Raman tensors and χ⁽²⁾ with their ground state (14 atoms, 3×3×3 k-mesh, 180-point k-mesh for the density and further k-points of its own for the field's response): 65 s on 16 vCPUs (AMD EPYC).", "Together these used 45 vCPU-minutes."]}}